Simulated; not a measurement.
{"formula": "HfNiSn", "space_group": "F-43m", "property": "the elastic constants, and the bulk, shear and Young's moduli, in a hybrid", "method": {"name": "small strains in a hybrid, starting from the crystal as relaxed in r²SCAN0", "program": "dft", "run_in": "r²SCAN0", "as_run": ["The DFT code strained the relaxed crystal in r²SCAN0. Its stresses are corrected for a coarse k-mesh by runs of r²SCAN."], "in_general": "The crystal is strained slightly along each independent direction, in the hybrid that relaxed it and its own magnetic order. Each cell's atoms are relaxed on a coarse k-mesh, and r²SCAN's change of stress on a fine one corrects for that, except in a magnetic or correlated insulator, or where a strain nearly closes r²SCAN's gap. The moduli are Hill's means at 0 K. The DFT code relaxes the crystal and each strained cell's atoms, and gives the stresses. Our own scripts combine them and fit the constants."}, "notes": ["The DFT code strained the relaxed crystal in r²SCAN0. Its stresses are corrected for a coarse k-mesh by runs of r²SCAN."], "values": {"bulk_modulus_in_GPa": 147, "shear_modulus_in_GPa": 94, "Young's_modulus_in_GPa": 233}, "structure": {"cell": {"a": 6.048}, "sites": [["Hf", "4a", 0, 0, 0], ["Ni", "4c", 0.25, 0.25, 0.25], ["Sn", "4b", 0.5, 0.5, 0.5]], "relaxed_in": "r²SCAN0", "starting_structure": "a calculated one from the Materials Project"}, "notes_on_the_results": {"notes": ["Elastic constants in GPa (atoms relaxed under strains of about 1%): C₁₁ = 283, C₁₂ = 78.2, C₄₄ = 89.4.", "A polycrystal, by Hill's mean: bulk modulus 147 GPa, shear modulus 94.4 GPa, Young's modulus 233 GPa, Poisson's ratio 0.23.", "Held at the hybrid's lattice and not its own, and with its atoms relaxed, r²SCAN gives a bulk modulus of 147 GPa and a shear modulus of 89.5 GPa."]}, "run_times": {"this_calculation": ["r²SCAN relaxation in a fixed cell for the elastic constants, 3 runs (3 atoms, 1,024 k-points): from 6 s (1 step) to 20 s (4 steps) on 4 vCPUs (AMD EPYC), summing to 45 s.", "r²SCAN0 relaxation in a fixed cell for the elastic constants, 2 runs (3 atoms, 5×5×5 k-mesh, 2 steps): 12 to 14 s each on 16 vCPUs.", "r²SCAN single point for the elastic constants, 4 runs (3 atoms): from 4 s (5×5×5 k-mesh) to 11 s (1,024 k-points) on 4 vCPUs (AMD EPYC), summing to 29 s.", "Together these used 12 vCPU-minutes."]}}